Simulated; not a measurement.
{"formula": "Ag3IrF6", "space_group": "P2_1/c", "property": "refractive index and optical absorption", "method": {"name": "r²SCAN with spin–orbit coupling, by independent particles, with the shift that would give HSE06's gap without the coupling, and without excitons, local fields or phonons", "program": "dft", "known_error": "In our tests it missed 15 measured gaps of compounds of Tl, Pb or Bi by 0.4 eV on average, mostly too low, and eight refractive indices were 4% too high."}, "notes": ["Each transition is smeared by 0.1 eV, which limits how well an onset is placed.", "The onsets share the error of HSE06's gap. We have no test on such crystals, and in our tests on nine compounds of Pd, Pt or Ir without moments, none an oxide, fluoride or chloride, HSE06 missed the measured gap by 0.3 eV on average, either way.", "The remaining notes are on the crystal's structure and ground state.", "The ground state's two gaps alone don't show whether spin–orbit coupling has inverted the bands.", "r²SCAN puts Cu's and Ag's filled d levels too high, so such a compound's gap is typically 1 to 2 eV too narrow, and can close.", "With spin–orbit coupling a gap in r²SCAN is usually too narrow, unless the bands are inverted, so it needn't be nearer the real one than the gap without."], "caution": "Some of these results are doubtful; see the notes after them.", "values": {"refractive_index_at_long_wavelengths": 1.81, "electronic_permittivity": 3.29, "refractive_index_at_589_nm": 1.83, "refractive_index_at_589_nm_by_polarisation": {"nearly perpendicular to the ab plane": 1.83, "along b": 1.83, "at 9° from a": 1.84}, "birefringence_at_long_wavelengths": 0.023, "birefringence_at_589_nm": 0.011, "abbe_number": null, "onset_of_direct_absorption_at_1_per_μm_eV": 1.78, "onset_above_band_gap_eV": 0.08, "onset_of_direct_absorption_at_10_per_μm_eV": 4.9, "direct_absorption_at_589_nm_per_μm": 1.2, "efficiency_of_an_ideal_solar_cell_0.5_μm_thick_by_direct_absorption_percent": 19.5}, "structure": {"cell": {"a": 5.814, "b": 6.18, "c": 9.292, "beta": 121.28}, "sites": [["Ag", "2a", 0, 0, 0], ["Ag", "4e", 0.2051, 0.0749, 0.7459], ["Ir", "2d", 0.5, 0, 0.5], ["F", "4e", 0.165, 0.1617, 0.4493], ["F", "4e", 0.2568, 0.7389, 0.4172], ["F", "4e", 0.4104, 0.062, 0.2634]], "relaxed_in": "r²SCAN", "starting_structure": "a calculated one from the Alexandria database"}, "ground_state": {"method": "r²SCAN", "program": "dft", "energy_above_hull_meV_per_atom": 13, "magnetic_order": "none"}, "notes_on_the_results": {"notes": ["Every transition is moved up by 1.44 eV, which without the coupling would make the least direct gap 2.00 eV, as in HSE06. The coupling narrows r²SCAN's least direct gap by 0.30 eV, to 0.26 eV, which the shift makes 1.70 eV. It narrows r²SCAN's band gap by 0.30 eV, and the same change turns the 2.00 eV in HSE06 into 1.70 eV.", "Some polarisation reaches 1 per μm at 1.74 eV, and at 3.24 eV all of them do, a spread of 1.50 eV. The first polarisation lies at 46° from a and the last along b, 90° apart. In between, the strongest absorption falls back to 1.4 per μm, at 2.21 eV.", "Up to 9 eV, the mean ε₂, smoothed by 0.1 eV, has a peak of 2.2 at 6.1 eV.", "Light of 589 nm lies above the direct gap, so the index there is the real part of a complex one, which we haven't tested and which can change fast with the wavelength. The mean index doesn't rise from 656 nm to 486, where it is 1.86 and 1.86, so it has no Abbe number.", "Sunlight (AM1.5G) offers 22.4 mA/cm² above the band gap of 1.70 eV, of which a film 500 nm thick on a mirror, with no reflection at its front, absorbs 15.2. With only the radiative loss of a perfect absorber with that gap, a film's efficiency would be 19.5%. That is as uncertain as the absorption near the edge.", "Without the coupling, by the same functional and shift, absorption would reach 1 per μm at 2.67 eV, which is 0.67 eV above its band gap of 2.00 eV; the spread between polarisations would be 1.06 eV; at 589 nm the absorption would be 0.06 per μm and the index 1.87; a film's efficiency would be 10.4%.", "The shift exceeds the unshifted direct gap with the coupling, so the strength of the absorption near the edge is uncertain."]}, "run_times": {"this_property": ["r²SCAN single point (20 atoms, 36 k-points): 12 s on 4 vCPUs (AMD EPYC).", "HSE06 single point with band energies (20 atoms, 60 k-points, bands at 6 k-points): 42 s on 16 vCPUs (AMD EPYC).", "r²SCAN+SOC single point with band energies (20 atoms, 60 k-points, with a search for the band edges over many further k-points): 27 s on 16 vCPUs (AMD EPYC).", "r²SCAN+SOC single point with independent-particle optics (20 atoms, 96 k-points, 768-point k-mesh for the optics, 374 bands): 9.7 min on 16 vCPUs (AMD EPYC).", "r²SCAN single point with independent-particle optics, 2 runs (20 atoms, 187 bands): 34 s (120 k-points, 60-point k-mesh for the optics, k·p interpolation between the k-points) and 69 s (96 k-points, 768-point k-mesh for the optics) on 16 vCPUs (AMD EPYC).", "Together these used 3.4 vCPU-hours."]}}